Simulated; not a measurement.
{"formula": "Na2Al(OH)4Cl", "space_group": "P4/nmm", "property": "elastic stiffness", "method": {"name": "r²SCAN, from the stresses under strains of about 1% with the atoms relaxed, at 0 K", "program": "dft", "known_error": "In our tests of r²SCAN on semiconductors and insulators without moments, the bulk modulus was typically 6% from the measured one (167 crystals), and the shear modulus 4%, mostly too high (57)."}, "notes": ["The constants are the independent ones, in Voigt's notation, with x along a and y in the plane of a and b.", "The first three moduli are a polycrystal's, as Hill's means of Reuss's and Voigt's bounds, and they give the sound speeds and the Debye temperature. The hydrostatic bulk modulus is a single crystal's, in the limit of zero pressure. The minimum conductivity is Cahill's estimate of what vibrations alone would carry in the same solid fully disordered, at high temperature, and isn't the crystal's.", "An elastically stable crystal can still have unstable vibrations.", "The remaining notes are on the crystal's structure and ground state.", "The gap in r²SCAN is typically 20 to 30% too narrow, by our tests."], "structure": {"origin_choice": 2, "cell": {"a": 7.509, "c": 4.999}, "sites": [["Na", "4d", 0, 0, 0], ["Al", "2b", 0.75, 0.25, 0.5], ["O", "8i", 0.25, 0.5641, 0.2836], ["H", "8i", 0.25, 0.0424, 0.3926], ["Cl", "2c", 0.25, 0.25, 0.7355]], "relaxed_in": "r²SCAN", "starting_structure": "a calculated one from the Materials Project"}, "values": {"bulk_modulus_GPa": 35.1, "shear_modulus_GPa": 18.9, "young_modulus_GPa": 48.0, "poisson_ratio": 0.27, "elastically_stable": true, "elastic_constants_GPa": {"C11": 54.2, "C12": 23.0, "C13": 26.9, "C33": 54.5, "C44": 26.2, "C66": 17.1}, "density_g_per_cm3": 2.08, "hydrostatic_bulk_modulus_GPa": 35.1, "bulk_modulus_bounds_GPa": [35.1, 35.1], "shear_modulus_bounds_GPa": [18.1, 19.6], "universal_anisotropy_index": 0.42, "bulk_over_shear_modulus": 1.86, "young_moduli_along_x_y_z_GPa": [38.6, 38.6, 35.8], "linear_compressibilities_along_x_y_z_per_TPa": [10.0, 10.0, 8.48], "longitudinal_sound_speed_km_per_s": 5.39, "transverse_sound_speed_km_per_s": 3.01, "mean_sound_speed_km_per_s": 3.36, "debye_temperature_K": 439, "minimum_lattice_thermal_conductivity_W_per_m_K": 1.2}, "ground_state": {"method": "r²SCAN", "program": "dft", "energy_above_hull_meV_per_atom": 6, "magnetic_order": "none"}, "run_times": {"this_property": ["r²SCAN relaxation in a fixed cell for the elastic constants, 5 runs (24 atoms, 72 k-points): from 8 s (1 step) to 17 s (5 steps) on 16 vCPUs (AMD EPYC), summing to 67 s."]}}